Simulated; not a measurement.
{"formula": "NaTlO2", "space_group": "R-3m", "property": "dielectric response", "method": {"name": "r²SCAN perturbation theory, at 0 K", "program": "dft", "known_error": "In our tests against measurements, in r²SCAN, electronic permittivities of main-group and closed-shell compounds were typically 4% too high (65 crystals), and static ones under 20 were 4% off (85, mostly measured at room temperature)."}, "notes": ["In our tests on crystals that have gaps under 1.5 eV and no Pb or Bi, the electronic permittivity was up to 40% off.", "The indices and the reflectance, at normal incidence, hold well below the gap and above the vibrations, and the polarisability is by Clausius and Mossotti's relation. A single permittivity is a mean over directions, and the single index and the reflectance follow from the mean electronic permittivity. The principal indices are listed lowest first, and the birefringence is their spread.", "Tensors have x along a and y in the plane of a and b, and a Born tensor is that of the atom at its site's listed position, with a row for each direction of the field.", "The listed frequencies are harmonic, at Γ and transverse, with each degenerate set given once. Stability away from Γ wasn't calculated.", "The values leave out spin–orbit coupling."], "caution": "Some of these results are doubtful; see the notes after them.", "values": {"static_permittivity": 13.4, "electronic_permittivity": 4.7, "ionic_permittivity": 8.66, "refractive_index": 2.17, "principal_refractive_indices": [1.899, 2.29, 2.29], "birefringence": 0.391, "reflectance_below_the_gap": 0.136, "electronic_polarisability_Å3_per_formula_unit": 7.08, "static_permittivity_tensor": [[15.8, 0, 0], [0, 15.8, 0], [0, 0, 8.39]], "electronic_permittivity_tensor": [[5.24, 0, 0], [0, 5.24, 0], [0, 0, 3.61]], "born_charges_e": [{"site": "Na", "mean": 1.17, "tensor": [[1.01, 0, 0], [0, 1.01, 0], [0, 0, 1.48]]}, {"site": "Tl", "mean": 3.09, "tensor": [[3.8, 0, 0], [0, 3.8, 0], [0, 0, 1.67]]}, {"site": "O", "mean": -2.13, "tensor": [[-2.4, 0, 0], [0, -2.4, 0], [0, 0, -1.58]]}], "infrared_active_frequencies_cm-1": [138, 231, 269, 339], "permittivity_that_each_adds": [0.0, 0.9, 7.06, 0.69], "other_optical_frequencies_cm-1": [223, 436], "highest_polar_longitudinal_frequency_cm-1": 468}, "structure": {"cell": {"a": 3.366, "c": 16.42}, "sites": [["Na", "3a", 0, 0, 0], ["Tl", "3b", 0, 0, 0.5], ["O", "6c", 0, 0, 0.242]], "relaxed_in": "r²SCAN", "starting_structure": "a calculated one from the Materials Project"}, "ground_state": {"method": "r²SCAN", "program": "dft", "energy_above_hull_meV_per_atom": 0, "magnetic_order": "none"}, "notes_on_the_results": {"notes": ["The k-mesh may be coarse for the vibrations. It wasn't refined further, since a small error in their forces would change the static permittivity by under 4%.", "The least direct gap is only 1.15 eV in r²SCAN, whose gaps are usually too narrow, so the electronic permittivity and the figures that grow with it may be too large. In our tests r²SCAN's ε∞ was 7% above measurement in GaAs, but 29% in Cu₂O, whose band edge has d states.", "Of the 8.66 that the ions add to the mean permittivity, 7.06 comes from the vibration at 269 cm⁻¹ (kinetic energy 86% O), 0.90 from that at 231 cm⁻¹ (89% Na) and 0.69 from that at 339 cm⁻¹ (82% O and 16% Tl). The polar vibrations' mean frequency, weighted by what each adds and taken over inverse squares, is 268 cm⁻¹.", "The lowest optical vibration's kinetic energy is 86% Na and 13% Tl, and the highest one's 100% O.", "The structure's symmetry forbids piezoelectricity.", "The remaining notes are on the crystal's structure and ground state.", "At its size, the gap in r²SCAN is typically 20 to 40% too narrow, by our tests, and can be under half the real one."]}, "run_times": {"this_property": ["r²SCAN DFPT Γ-point phonons, permittivity and Born charges with their ground state (4 atoms, 500 k-points, further k-points of its own for the field's response): 17 s on 16 vCPUs (AMD EPYC)."]}}